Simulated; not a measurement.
{"capacitor": "A film of wurtzite Zn₀.₆₇Mg₀.₃₃O (0001), 8 cation planes thick, at the polar bulk's lattice, between Ta(110) electrodes", "model": "It's a periodic stack at 0 K, which starts as one domain with abrupt, coherent interfaces, though the search may move their outermost anions. One slab of the electrode joins the film's top to the next image's bottom, which shorts the capacitor. The cell's area is 81.7 Å², each plane has 9 of the film's cations, and the electrodes are strained onto it. The alloy is one ordered arrangement, with the same composition in every layer, and its rarer cations in zigzag chains of neighbours across the film, so its gap can differ from a random alloy's. Unless a change is named, the film starts stoichiometric, in whole bilayers. Polarisation is counted from the flat, layered form's, so it points to the metal-polar face.", "method": "Plane-wave PAW DFT in VASP 6.6.1 at 520 eV, with 3 irreducible k-points, Gaussian smearing of 0.15 eV and no spin. For each face the learned potential PET-MAD proposed structures, from a basin-hopping search of the registry and the outermost atoms' places, at one orientation of the electrode. Where it found several low ones, they were ranked by three DFT steps each, in a film of 6 cation planes whose middle was held as in the bulk. The whole stack's atoms and its third cell vector were then relaxed in r²SCAN+rVV10, with PET-MAD proposing the steps. Every other method is a single point on that structure. A barrier is the distance from the Fermi level to the film's band edge, extrapolated to its outermost cations along the straight line of the electrostatic potential at its middle's atoms, whose slope is the field. In a polar (001) fluorite that line is fitted with a tail from each face, which falls to 31% a plane, so its field is the one that the middle would have without the faces' distortions. r²SCAN+rVV10's edges are those of a crystal that repeats the film's middle, on a Γ-centred mesh and without spin–orbit coupling. Each other method's edges are those, moved by its difference from r²SCAN+rVV10 in the bulk. r²SCAN+rVV10, PBEsol, LDA and RPBE, whose gaps are too small, are each self-consistent in the whole stack. The values with HSE06's edges keep r²SCAN+rVV10's potential and Fermi level in the stack. The polarisation is the Berry phase of the crystal that repeats the middle, and the displacement field adds the electrons' response to the film's field, by PBEsol's optical permittivity. A layer's offset is null where it lacks a fifth or more of the bulk's anions. A contact is a pair within 1.2 times the sum of its covalent radii, and isn't a bond where anions lie between two metals.", "known_errors": "These ideal interfaces miss our marks against measured ones, which are rough, oxidised and full of defects. Our 52 barriers with HSE06's edges are a mean of 0.6 eV (28%) off, counting three that we couldn't calculate as wholly wrong, and their changes between electrodes 0.47 eV (94%), with 71% of signs right. In GaN the Fermi level always came out too near the valence band, by up to 1.2 eV. In our own tests, HSE06 in the whole stack differed from its edges alone by a mean of 0.15 eV, and by up to 0.7 (25%). An electrode twice as thick moved two stacks' barriers by up to 0.07 eV (3%), and Quantum ESPRESSO matched VASP's PBEsol barriers to a mean of 0.01 eV (under 1%). The barriers' changes on switching also miss our mark. Eight are a mean of 0.7 eV (130%) from measured ones, which is worse than guessing no change. SrRuO₃'s screening length on BaTiO₃ is 2.1 and 3.4 times two measured ones. An electrode twice as thick moved two stacks' changes by 0.05 eV (14 and 10%). Faces of nearly the same energy can have very different barriers, and the search can miss a lower one. Between HfO₂, Hf₀.₅Zr₀.₅O₂ and ZrO₂ on one electrode, beyond the usual shift between those films, 30% of the barriers differed by over 0.25 eV (14% of their mean), and the worst by 2.5 eV, which can reverse the change on switching. So such a difference may come from the face that was found, and not from the film or electrode.", "numerical_checks": "The relaxation took 12 DFT points, and left a largest force of 0.019 eV/Å. A single point with spin ended with no moment over 0.05 µB. A finer k-mesh moves PBEsol's barriers by up to 0.030 eV (1.9% of its gap), and the voltage across the film from 0.040 to 0.046 V (by 14%).", "doubts": ["Some of these results are doubtful; see the notes after them."], "the_film's_bulk": {"lattice": "stress-free", "atoms_in_its_cell": 12, "that_cell's_r²SCAN+rVV10_edges_A": [5.607, 5.609, 5.167], "angles_deg": [90.0, 90.0, 120.0], "gaps_eV": {"r²SCAN+rVV10": 2.15, "PBEsol": 1.62, "LDA": 1.66, "RPBE": 1.83, "HSE06": 3.45}, "the_polar_phase's_r²SCAN+rVV10_polarisation_across_the_film_uC_per_cm2": 82.8, "its_PBEsol_optical_permittivity": 4.1}, "the_electrodes": {"crystal": "bcc Ta", "face": "Ta(110)", "r²SCAN+rVV10_bulk_a_b_c_A": [3.295, 3.295, 3.295], "principal_strains_to_fit_the_film_percent": [4.3, 2.1], "atomic_planes": 5, "atoms_in_its_first_plane": {"Ta": 10}}, "on_switching": {"about": "The downward state is the upward one inverted. Each polarity has its own lowest interfaces, so these include any change in their bonding or registry, which a real electrode may not follow. The effective screening length is ε₀ times the barrier's change over the displacement field's, and is negative where that bonding outweighs the imperfect screening.", "either_electrode": {"electron_barrier_with_the_polarisation_pointing_away_less_towards_it_eV": {"r²SCAN+rVV10": -0.11, "PBEsol": -0.04, "LDA": -0.04, "RPBE": -0.07, "the_methods_agree_in_sign": "too close to tell", "PBEsol_on_a_finer_k-mesh": -0.05}, "r²SCAN+rVV10_effective_screening_length_A": -0.006}}, "polarised_upwards": {"outcome": "It stays polar, with 100% of the bulk's polarisation across its middle.", "between_the_outermost_cation_planes_A": 18.13, "barriers_at_the_bottom_and_top_eV": {"HSE06's edges on r²SCAN+rVV10's line-up": {"for_electrons": [-0.02, 0.09], "for_holes": [3.48, 3.37]}, "r²SCAN+rVV10": {"for_electrons": [-0.41, -0.3], "for_holes": [2.56, 2.45]}, "PBEsol": {"for_electrons": [-0.48, -0.44], "for_holes": [2.11, 2.07]}, "LDA": {"for_electrons": [-0.47, -0.43], "for_holes": [2.14, 2.1]}, "RPBE": {"for_electrons": [-0.42, -0.36], "for_holes": [2.26, 2.2]}, "PBEsol_on_a_finer_k-mesh": {"for_electrons": [-0.51, -0.47], "for_holes": [2.14, 2.09]}}, "upward_field_in_the_film_MV_per_cm": {"r²SCAN+rVV10": 0.6, "PBEsol": 0.2, "LDA": 0.2, "RPBE": 0.4}, "r²SCAN+rVV10_in_the_middle": {"upward_polarisation_of_its_structure_at_no_field_uC_per_cm2": 82.6, "upward_displacement_field_uC_per_cm2": 82.9, "strain_across_the_film_percent": 0.0}, "r²SCAN+rVV10_cation_planes_from_the_bottom": {"height_A": [0.0, 2.56, 5.14, 7.72, 10.31, 12.89, 15.48, 18.13], "cations'_offset_above_their_layer's_anions_A": [1.24, 0.62, 0.61, 0.61, 0.61, 0.6, 0.61, 0.0], "that_offset_in_the_bulk_A": [0.61, 0.61, 0.61, 0.61, 0.61, 0.61, 0.61, 0.61], "states_at_the_Fermi_level_per_eV_and_cation": [0.054, 0.0079, 0.0058, 0.0056, 0.0047, 0.0048, 0.02, 0.059], "cations'_mean_Bader_charge_e": [0.87, 1.4, 1.4, 1.41, 1.41, 1.4, 1.24, 0.77]}, "r²SCAN+rVV10_interfaces": {"bottom": {"outermost_cations_to_the_electrode's_first_plane_A": 2.41, "that_plane's_buckling_A": 0.31, "outermost_non-metals'_heights_beyond_those_cations_A": {"O": [0.25, 0.35, 0.38, 0.48, 0.72, 1.24, 2.45, 2.65, 2.68]}, "contacts_from_the_film_to_the_electrode": [{"pair": "O–Ta", "per_nm2": 29.4, "shortest_and_mean_A": [2.0, 2.14]}, {"pair": "Zn–Ta", "per_nm2": 23.3, "shortest_and_mean_A": [2.6, 3.0]}, {"pair": "Mg–Ta", "per_nm2": 11.0, "shortest_and_mean_A": [2.89, 3.22]}], "this_face_has_reacted": "The electrode took 5 of the film's O in each cell, against 9 of its cations in a plane.", "Bader_charge_of_the_electrode's_nearer_half_e_per_nm2": 9.2, "outermost_non-metals'_mean_Bader_charges_e": {"O": -1.37}, "search": "PET-MAD relaxed 192 structures, and DFT tried 4. In J/m² over the chosen one they had 0.09, 0.00, 0.12, 0.18 in r²SCAN+rVV10, roughly, and -0.02, 0.00, 0.02, 0.06 on PET-MAD."}, "top": {"outermost_cations_to_the_electrode's_first_plane_A": 2.55, "that_plane's_buckling_A": 0.14, "outermost_non-metals'_heights_beyond_those_cations_A": {"O": [-0.8, -0.79, -0.75, -0.67, -0.65, -0.63, 1.34, 1.48, 1.5]}, "contacts_from_the_film_to_the_electrode": [{"pair": "O–Ta", "per_nm2": 12.2, "shortest_and_mean_A": [2.04, 2.18]}, {"pair": "Zn–Ta", "per_nm2": 22.0, "shortest_and_mean_A": [2.71, 2.96]}, {"pair": "Mg–Ta", "per_nm2": 8.6, "shortest_and_mean_A": [3.12, 3.49]}], "the_film_is_reconstructed_here": "Its last bilayer has flipped over, with O outside its cations.", "this_face_has_reacted": "The electrode took 3 of the film's O in each cell, against 9 of its cations in a plane.", "Bader_charge_of_the_electrode's_nearer_half_e_per_nm2": 5.55, "outermost_non-metals'_mean_Bader_charges_e": {"O": -1.42}, "search": "PET-MAD relaxed 192 structures, and DFT tried 4. In J/m² over the chosen one they had 0.00, 0.03, 0.05, 0.06 in r²SCAN+rVV10, roughly, and 0.00, 0.01, 0.03, 0.03 on PET-MAD."}}, "r²SCAN+rVV10_structure": {"formula": "Mg24O72Zn48Ta50", "cell_A": [[5.607, 0.0, 0.0], [-2.804, 14.574, 0.0], [1.289, -4.145, 32.162]], "only_these_atoms_are_printed": "those from 0.7 Å inside the outermost cations' planes to 3.7 Å outside", "atoms_x_y_z_A": "O 2.24 1.43 -2.68; O 1.46 4.58 -2.65; Ta 1.56 12.47 -2.55; Ta 0.49 2.52 -2.53; Ta -1.64 14.11 -2.46; O 0.48 10.41 -2.45; Ta 2.44 6.54 -2.44; Ta 4.13 0.63 -2.42; Ta -0.64 8.13 -2.41; Ta 3.19 3.36 -2.39; Ta -0.41 5.33 -2.37; Ta -1.38 11.28 -2.31; Ta 2.23 9.43 -2.24; O 3.48 5.08 -1.24; O 1.78 2.91 -0.72; O -1.11 14.38 -0.48; O -0.62 8.36 -0.38; O -1.02 11.34 -0.35; O 2.01 9.67 -0.25; Zn -0.52 2.90 -0.16; Zn 0.51 6.77 -0.16; Zn 0.26 12.93 -0.09; Zn 3.01 7.90 -0.04; Zn 2.92 1.37 0.00; Zn 2.59 11.61 0.00; Mg 2.62 14.45 0.08; Mg 2.08 4.68 0.09; Mg 0.15 9.95 0.29; O 2.74 8.00 17.46; O 2.69 4.79 17.47; O -0.02 6.49 17.49; Mg 1.72 9.67 17.65; Mg 4.64 4.79 17.66; Mg 2.10 0.35 17.69; Zn 5.19 1.77 18.26; Zn 2.12 3.05 18.28; Zn -1.05 8.01 18.35; Zn 1.82 6.41 18.36; Zn -1.22 10.89 18.43; Zn 2.56 12.95 18.45; O -0.40 14.23 19.47; O 1.66 9.80 19.61; O -0.84 4.65 19.62; Ta 1.46 14.33 20.60; Ta 1.39 1.11 20.63; Ta -0.88 12.60 20.63; Ta 2.67 8.32 20.65; Ta 3.85 2.61 20.66; Ta -0.19 9.67 20.67; Ta 2.21 11.45 20.68; Ta 0.14 6.78 20.71; Ta 0.78 3.98 20.73; Ta 3.19 5.43 20.74"}}, "notes_on_the_results": {"doubts": ["In this stack, the bottom face reacted in the search and isn't abrupt, as the electrode took 5 of the film's O in each cell, against 9 of its cations in a plane.", "In this stack, the top face reacted in the search and isn't abrupt, as the electrode took 3 of the film's O in each cell, against 9 of its cations in a plane.", "In this stack, in r²SCAN+rVV10 a band edge at a face is past the Fermi level, so carriers have spilled into the film. "]}, "run_times": ["r²SCAN+rVV10 relaxation of the film's bulk crystal in VASP (12 atoms): 1,563 s on 32 vCPUs (AMD EPYC).", "r²SCAN+rVV10, PBEsol, LDA, RPBE, TASK band edges of the film's bulk crystal in VASP (12 atoms): 233 s on 32 vCPUs (AMD EPYC).", "HSE06 band edges of the film's bulk crystal in VASP (12 atoms): 1,247 s on 32 vCPUs (AMD EPYC).", "r²SCAN+rVV10 Berry phases and PBEsol optical permittivity of the film's bulk crystal in VASP (12 atoms): 594 s on 32 vCPUs (AMD EPYC).", "r²SCAN+rVV10 relaxation of an electrode's bulk crystal in VASP (2 atoms): 173 s on 16 vCPUs (AMD EPYC).", "search for an interface's structure with the learned potential PET-MAD, 2 runs (122 atoms): 536 to 589 s each on 32 vCPUs (AMD EPYC).", "first relaxation of a capacitor with the learned potential PET-MAD, 8 runs (158 to 194 atoms): 21 to 32 s each on 8 vCPUs (AMD EPYC).", "r²SCAN+rVV10 relaxation of a capacitor in VASP, with steps from PET-MAD, 9 runs (158 to 194 atoms): 3,248 to 13,932 s each on 32 vCPUs (AMD EPYC, Intel Xeon).", "r²SCAN+rVV10 single point of a capacitor in VASP, with Bader charges by critic2 (194 atoms): 4,250 s on 32 vCPUs (Intel Xeon).", "PBEsol, LDA, RPBE single points of a capacitor in VASP (194 atoms): 4,038 s on 32 vCPUs (AMD EPYC).", "PBEsol single point of a capacitor in VASP (194 atoms): 3,319 s on 32 vCPUs (AMD EPYC).", "r²SCAN+rVV10 single point of a capacitor with spin in VASP (194 atoms): 9,627 s on 32 vCPUs (AMD EPYC).", "r²SCAN+rVV10 band edges and Berry phase of a crystal that repeats the film's middle in VASP (12 atoms): 93 s on 32 vCPUs (AMD EPYC)."]}